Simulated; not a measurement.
{"formula": "Tl2F5", "space_group": "C2/c", "property": "relaxed structure and formation energy", "method": {"name": "r²SCAN", "program": "our DFT code", "known_error": "On oxides and halides in our tests, it missed measured formation enthalpies by 0.07 eV per atom and volumes by 1% on average. Its competing phases and elements may have used any of our builds. Put on one zero, their energies agreed within 0.13 meV per atom in nine of ten, but about one magnetic run in fifty ended in another state."}, "notes": ["A learned potential took the relaxation's first steps, and DFT finished it. No distortion of lower symmetry was looked for, except any that an order of spins or orbitals brings, so the crystal may be unstable against one.", "The values with spin–orbit coupling rest on a further run, with no atom moved. All the others leave it out. In our tests on six compounds, our DFT code and VASP differed by 0.01 eV per atom on average in the coupling's effect on the formation energy.", "The hull is built from a list of measured and predicted phases of these elements, in the same method. Most of those were relaxed by a learned potential and then loosely by DFT, which in a few left the potential's cell as it was.", "Without spin–orbit coupling, which lowers free atoms of Tl, Pb, Bi and Po, the cohesive energy is too high.", "The states at the Fermi level are averaged over about 0.1 eV.", "A label such as F1 counts that element's sites, in the structure's order.", "The formation energy is relative to hcp Tl and F₂ molecules."], "caution": "Some of these results are doubtful; see the notes after them.", "values": {"formation_energy_eV_per_atom": -1.956, "energy_above_hull_meV_per_atom": 69, "cohesive_energy_eV_per_atom": 3.18, "band_gap_eV": 0.0, "states_at_fermi_level_per_eV_per_atom": 0.17, "unenhanced_sommerfeld_coefficient_mJ_per_K2_per_mol_of_atoms": 0.39, "density_g_per_cm3": 8.6, "volume_Å3_per_atom": 13.9, "magnetic_order": "none", "formation_energy_with_spin_orbit_eV_per_atom": -1.912, "band_gap_with_spin_orbit_eV": 0.0, "states_at_fermi_level_with_spin_orbit_per_eV_per_atom": 0.17, "dimensions_of_bonding": 3, "is_polar": false, "nearest_neighbours_Å": {"Tl–F": 2.24}, "neighbours": {"Tl": "8 F at 2.24 to 2.69 Å", "F1": "4 Tl (2 at 2.42 and 2 at 2.45 Å)", "F2": "3 Tl (1 at 2.24, 1 at 2.25 and 1 at 2.69 Å, the nearest two 133° apart)", "F3": "3 Tl (1 at 2.32, 1 at 2.33 and 1 at 2.35 Å)"}, "shortest_distances_of_other_pairs_Å": {"Tl–Tl": 3.77}, "lowest_mixture_of_other_formulas": [{"formula": "TlF3", "space_group": "Pnma", "share_of_atoms": 0.571, "formation_energy_eV_per_atom": -2.006, "structure_is_from": "the Materials Project"}, {"formula": "TlF2", "space_group": "C2/c", "share_of_atoms": 0.429, "formation_energy_eV_per_atom": -2.018, "structure_is_from": "OQMD"}], "energy_above_that_mixture_meV_per_atom": 55}, "structure": {"cell": {"a": 12.773, "b": 5.213, "c": 5.945, "beta": 100.51}, "sites": [["Tl", "8f", 0.1163, 0.2268, 0.0899], ["F", "4e", 0, 0.9303, 0.25], ["F", "8f", 0.085, 0.3886, 0.4231], ["F", "8f", 0.2153, 0.0762, 0.8276]], "relaxed_in": "r²SCAN", "before_relaxation": {"source": "a calculated one from the Alexandria database", "space_group": "C2/c", "cell": {"a": 13.071, "b": 5.348, "c": 6.011, "beta": 100.37}, "sites": [["Tl", "8f", 0.1175, 0.2271, 0.092], ["F", "4e", 0, 0.9417, 0.25], ["F", "8f", 0.0862, 0.3977, 0.4203], ["F", "8f", 0.2139, 0.0765, 0.8292]]}}, "notes_on_the_results": {"notes": ["Through its 8 F, Tl shares a face with 1 Tl, edges with 5 Tl, and corners with 5 Tl.", "The crystal lies 69 meV per atom above another structure of this formula, one built by analogy with a form of TlY₃F₁₀, in space group P6_3mc. That structure has a formation energy of −2.025 eV per atom and 13.6 Å³ per atom, and is listed with 56 atoms in its primitive cell. On its own mesh of k-points, that structure's gap is 1.1 eV in r²SCAN.", "The relaxed crystal is itself among the listed phases, one from Alexandria.", "No moments survive from a start with parallel spins.", "Its electrons could fill whole bands, but these overlap the next by at least 0.98 eV.", "In our runs, under 1% of the halogen-rich crystals that began from a measured structure were metals without moments. So the real crystal may distort, split its valences or take moments, and have a gap, though HSE06 seldom opened one in such a metal's own structure."]}, "run_times": {"relaxation_and_ground_state": ["The learned potential PET-MAD, first guess at the structure, which DFT may not use (14 atoms): 10 s on 4 vCPUs (Intel Xeon).", "Our DFT code, r²SCAN single point, 4 runs (14 atoms): from 7 s (100 k-points, light settings) to 37 s (480 k-points) on 4 vCPUs, summing to 75 s.", "Our DFT code, r²SCAN relaxation (14 atoms, 192 k-points, 6 steps): 32 s on 4 vCPUs (Intel Xeon 6975P-C).", "Our DFT code, r²SCAN single point with band energies (14 atoms, 240 k-points, bands at 341 k-points): 51 s on 4 vCPUs (Intel Xeon 6975P-C).", "Our DFT code, r²SCAN single point with density of states (14 atoms, 100 k-points, 800-point k-mesh for the density of states): 44 s on 4 vCPUs (Intel Xeon Platinum 8488C).", "Our DFT code, r²SCAN+SOC single point with density of states (14 atoms, 100 k-points, 800-point k-mesh for the density of states): 46 s on 16 vCPUs (Intel Xeon Platinum 8488C).", "Together these used 26 vCPU-minutes."]}}